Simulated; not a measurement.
{"formula": "YTiNi2", "space_group": "P4/mmm", "property": "orbital make-up of the electronic states", "method": {"name": "r²SCAN, with Löwdin's projections of the states", "program": "our DFT code", "known_error": "In our tests on 61 crystals, our DFT code and VASP agreed within 0.05 eV on a centre and 1 point on a share nine times in ten, but another choice of orbitals often changes a share by 10 to 60% of itself, and typically moves a centre by 0.1 eV, or by 0.3 for an early metal's d and 0.7 for a metal's p."}, "notes": ["Our DFT code projects the states on free atoms' orbitals, made orthogonal by Löwdin's method, and our own script averages over energy, so counts and shares are approximate.", "A shell's centre is the mean energy of the middle 80% of its filled states, over all its element's atoms, and its marks are the means around their 10% and 90% points. Its count includes its share of the bonds, so a formally empty shell has one too.", "Energies are from the Fermi level, and states are counted down to −12 eV, or −17 for Y 4d and Ti 3d. A shell may have gaps between its marks, so its centre is a mean and needn't be a level. Weight in a distant band can pull a mark far out, and the centre too.", "Densities of states are of both spins, and are converged to about 5%, except beside narrow peaks and in dips. Those at the Fermi level are averaged over about 0.1 eV, so beside a steep edge they take in its tail.", "The rest of the states lies in shells that aren't named, such as most elements' outer s, or in no orbital, as between the atoms. Most metals' empty p shells aren't projected on, so their neighbours' counts and shares take in part of that weight.", "The d shell of Y is wide enough to take in part of the neighbours' states, so its weight in the filled states and at the Fermi level can be too high."], "structure": {"cell": {"a": 3.092, "c": 6.711}, "sites": [["Y", "1a", 0, 0, 0], ["Ti", "1b", 0, 0, 0.5], ["Ni", "2h", 0.5, 0.5, 0.307]], "relaxed_in": "r²SCAN", "starting_structure": "a calculated one from the Alexandria database"}, "values": {"filled_shells": {"Y 4d": {"electrons_per_atom": 2.3, "centre_eV": -2.01, "lower_mark_eV": -4.0, "upper_mark_eV": -0.3}, "Ti 3d": {"electrons_per_atom": 2.9, "centre_eV": -2.25, "lower_mark_eV": -3.9, "upper_mark_eV": -0.3}, "Ni 3d": {"electrons_per_atom": 8.8, "centre_eV": -2.14, "lower_mark_eV": -3.1, "upper_mark_eV": -1.1}}, "states_at_the_fermi_level_per_eV_per_atom": 0.65, "mean_states_per_eV_per_atom_in_ranges_from_the_fermi_level": {"−1.5 to 0 eV": 0.88, "−0.3 to 0 eV": 0.89, "0 to 0.3 eV": 0.62, "0 to 1.5 eV": 1.0}, "shares_at_the_fermi_level_percent": {"Ni 3d": 28, "Y 4d": 27, "Ti 3d": 25, "the rest": 19}, "states_at_the_fermi_level_per_eV_per_atom_of_its_element": {"Y 4d": 0.71, "Ti 3d": 0.66, "Ni 3d": 0.37}}, "ground_state": {"method": "r²SCAN", "program": "our DFT code", "energy_above_hull_meV_per_atom": 59, "magnetic_order": "none"}, "notes_on_the_results": {"notes": ["Within 1.5 eV of the Fermi level the density of states, per eV and atom and averaged over about 0.1 eV, is highest (2.63) at the lower end of that range. Within 1.5 eV of the Fermi level it is lowest (0.58) at +0.05 eV."]}, "run_times": {"this_property": ["Our DFT code, r²SCAN single point with density of states (4 atoms, 726 k-points, 4,410-point k-mesh for the density of states): 15 s on 4 vCPUs (AMD EPYC)."]}}